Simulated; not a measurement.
{"material": "amorphous Sn₁₅Te₇₈Se₇", "nominal_atomic_percent": {"Se": 7.0, "Sn": 15.0, "Te": 78.0}, "how_its_cells_were_made": "A learned potential (a NEP) cooled 6 melts of about 100 atoms (starting temperature 1200 K) at 0.7 K/ps, under 0.3 GPa, and another, PET-MAD, annealed them. VASP, in r²SCAN+rVV10 without spin, then relaxed each glass's atoms and volume at 0 K. The melts were cooled under a load, which was chosen to bring six trial glasses near their measured densities. So fast a quench leaves more disorder than a real glass has, and the composition may really crystallise or unmix.", "cell": "Number 3 of 6. One cell's values scatter about the glass's.", "atoms_in_the_cell": {"Se": 7, "Sn": 15, "Te": 78}, "structure": {"method": "A learned potential's quench, last relaxed in r²SCAN+rVV10 by our DFT code.", "cubic_cell_side_angstrom": 15.303, "positions_angstrom": {"Se": [[10.7, 6.99, 14.87], [2.17, 3.19, 3.36], [1.38, 8.45, 0.89], [5.84, 9.62, 12.35], [9.72, 8.44, 11.42], [0.19, 5.4, 0.85], [2.86, 6.99, 12.91]], "Sn": [[0.21, 2.99, 1.77], [9.65, 2.04, 9.48], [13.08, 7.78, 7.26], [13.56, 9.75, 1.06], [4.99, 8.0, 14.33], [1.03, 8.95, 13.46], [1.7, 5.85, 3.34], [8.34, 6.34, 0.71], [7.23, 7.53, 11.0], [9.97, 9.48, 13.93], [1.33, 4.6, 13.7], [3.93, 9.69, 10.48], [14.54, 11.49, 8.34], [10.78, 5.98, 12.18], [10.28, 14.58, 12.83]], "Te": [[7.74, 4.64, 9.91], [14.95, 7.14, 10.63], [8.52, 3.33, 0.6], [0.08, 13.86, 2.36], [11.01, 2.93, 2.04], [10.7, 10.89, 1.34], [12.92, 9.94, 13.24], [11.53, 13.34, 10.09], [6.37, 5.32, 2.72], [10.92, 4.02, 7.27], [7.07, 2.56, 12.51], [8.33, 5.1, 7.22], [9.9, 6.64, 3.47], [15.18, 9.65, 3.86], [5.36, 11.35, 8.74], [3.13, 10.1, 0.03], [4.63, 13.67, 2.87], [7.21, 9.18, 8.47], [0.78, 3.37, 6.85], [12.83, 12.83, 12.5], [9.75, 2.86, 13.47], [4.13, 6.23, 1.41], [9.96, 12.44, 4.95], [8.84, 14.56, 1.89], [13.54, 6.91, 13.05], [6.65, 11.79, 2.64], [5.25, 7.24, 7.41], [0.46, 1.39, 14.82], [1.34, 3.38, 9.62], [10.07, 15.29, 7.41], [12.86, 2.13, 14.61], [4.0, 3.96, 14.63], [13.49, 2.58, 3.77], [13.17, 3.4, 12.14], [13.86, 5.32, 4.61], [7.28, 12.66, 5.51], [11.21, 13.57, 0.83], [0.63, 7.21, 7.35], [3.74, 9.8, 5.26], [12.52, 6.66, 2.59], [3.27, 5.26, 6.16], [10.88, 10.79, 8.21], [6.6, 12.51, 13.98], [7.73, 0.27, 11.08], [3.44, 0.9, 15.23], [5.72, 0.16, 8.23], [5.25, 1.89, 4.09], [13.06, 14.39, 3.87], [12.16, 1.17, 10.74], [3.21, 13.38, 0.44], [14.52, 14.54, 6.27], [13.01, 9.28, 9.7], [14.54, 12.36, 0.22], [4.03, 6.87, 9.91], [1.95, 11.48, 3.92], [0.34, 14.84, 11.25], [7.43, 15.01, 14.84], [13.84, 1.65, 7.35], [1.58, 9.75, 7.83], [1.94, 0.3, 9.16], [10.17, 8.4, 6.81], [13.35, 10.59, 5.78], [4.11, 14.28, 6.32], [6.84, 5.88, 13.46], [4.1, 3.66, 9.94], [7.76, 1.04, 4.85], [2.69, 12.91, 8.37], [7.97, 13.69, 8.26], [4.85, 3.01, 6.63], [1.65, 11.3, 11.09], [8.85, 11.92, 12.49], [9.88, 9.64, 4.26], [5.43, 9.31, 3.13], [7.46, 9.1, 0.38], [9.24, 3.34, 4.24], [3.84, 1.91, 12.48], [2.37, 13.55, 12.63], [12.51, 5.43, 9.11]]}}, "density": {"method": "The volume that VASP's r²SCAN+rVV10 gave after the learned potential's quench.", "known_error": "It was about 4% under the measured density in 32 chalcogenide glasses and films.", "g_per_cm3": 5.69}, "thermal_conductivity": {"method": "Calculated by the harmonic theory of Allen and Feldman, in r²SCAN+rVV10 without spin, by our plane-wave PAW DFT code. That relaxed the cell's atoms again at its volume, to 0.003 eV/Å, and found its force constants by perturbation theory, at 300 eV and Γ. They were interpolated to 4×4×4 wavevectors. The long-ranged forces of the Born charges are left out in this cell, where the filled and empty levels at that k-point, which may be a defect's, lie within 0.5 eV, and the levels there are smeared by 0.05 eV. A mode's diffusivity sums its couplings to the others by the heat flux, and we gave that sum's delta function a Gaussian's standard deviation of 0.25 meV, which is four spacings of the lower half of the modes. The modes have Bose–Einstein statistics, and the structure is frozen at every temperature. Anharmonicity, the long free paths of sound waves, any electrons' heat and a film's interfaces are left out.", "known_error": "It usually reads low, and it failed its check on changes. For about 35 chalcogenide glasses and films at room temperature, it gave a median of about 0.75 of the measured value, and 0.6 to 1.15 for eight in ten. Most bulk selenides read about 0.7, as did Ge₂Sb₂Te₅, the best-measured film, while one laboratory's films and two Te-rich glasses mostly read high. It followed the changes among bulk Ge–Ga–Se glasses, but among like tellurides it did worse than assuming none. Other temperatures are unchecked, and many such glasses soften or crystallise below 600 K.", "cautions": ["Some of these results are doubtful; see the notes after them."], "at_300_k_w_per_m_k": 0.138, "along_x_y_and_z_at_300_k_w_per_m_k": [0.139, 0.134, 0.142], "by_temperature_w_per_m_k": {"100 K": 0.131, "150 K": 0.136, "200 K": 0.137, "250 K": 0.138, "300 K": 0.138, "400 K": 0.139, "500 K": 0.139, "600 K": 0.139}, "notes_on_the_results": {"cautions": ["In this cell, some interpolated modes away from Γ are imaginary, and are left out."]}}, "run_times": ["r²SCAN+rVV10 relaxation, perturbation theory and Allen–Feldman sums in our DFT code (100 atoms): 3,481 s on 16 vCPUs (AMD EPYC)."]}